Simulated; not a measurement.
{"formula": "LaCu13", "space_group": "Fm-3c", "property": "a calculation that gave no result", "of": {"calculation": "the Boltzmann equation for a metal", "settings": {"spin-orbit": false, "functional": "r2SCAN"}}, "method": {"name": "An attempt at harmonic phonons and their coupling to the electrons by linear response in r²SCAN, without spin–orbit coupling, and then at the Boltzmann equation", "program": "dft"}, "structure": {"cell": {"a": 11.477}, "sites": [["La", "8a", 0.25, 0.25, 0.25], ["Cu", "8b", 0, 0, 0], ["Cu", "96i", 0, 0.1162, 0.1797]], "relaxed_in": "r²SCAN", "starting_structure": "a calculated one from the Materials Project"}, "ground_state": {"method": "r²SCAN", "program": "dft", "energy_above_hull_meV_per_atom": 0, "magnetic_order": "none"}, "notes_on_the_results": {"notes": ["It was stopped before it finished."]}, "run_times": {"this_calculation": ["r²SCAN single point, 2 runs (28 atoms): 7 s (3×3×3 k-mesh) and 27 s (6×6×6 k-mesh) on 4 vCPUs (AMD EPYC).", "r²SCAN relaxation (28 atoms, 5×5×5 k-mesh, 4 steps): 9 s on 16 vCPUs (AMD EPYC).", "r²SCAN DFPT electron–phonon coupling with its ground state, Boltzmann resistivity and Eliashberg equations, unfinished (28 atoms, 108 k-points, 4-point q-mesh): 20 h on 60 vCPUs (Intel Xeon).", "Together these used 1200 vCPU-hours."]}}